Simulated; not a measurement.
{"formula": "YPd8P2", "space_group": "C2/m", "property": "plasma frequency and Fermi velocity", "method": {"name": "r²SCAN", "program": "The DFT code and BoltzTraP2 26.3.1", "known_error": "In our tests on 28 metals, its plasma frequencies missed the measured ones by 13% in the median and were mostly too high, most of all in the magnets Fe and FeSn, at 1.7 and 2.6 times the measured."}, "notes": ["BoltzTraP2 interpolated the bands from 2461 irreducible k-points. The sums over the Fermi surface are at 300 K, without spin–orbit coupling. The plasma frequency is Drude's, unscreened. All electrons are taken to have one mean free path λ, which isn't calculated. Correlations that make electrons heavier are left out."], "values": {"plasma_frequency_eV": 3.48, "rms_fermi_velocity_1e5_m_per_s": 4.32, "resistivity_times_mean_free_path_1e-16_ohm_m2": 18.8, "lowest_plasma_frequency_eV": 3.2, "highest_plasma_frequency_eV": 3.75, "resistivity_times_mean_free_path_along_best_axis_1e-16_ohm_m2": 16.4, "resistivity_times_mean_free_path_along_worst_axis_1e-16_ohm_m2": 22.2}, "structure": {"cell": {"a": 11.799, "b": 4.042, "c": 9.2, "beta": 127.25}, "sites": [["Y", "2a", 0, 0, 0], ["Pd", "4i", 0.0263, 0, 0.3694], ["Pd", "4i", 0.2678, 0, 0.9069], ["Pd", "4i", 0.3199, 0, 0.6496], ["Pd", "4i", 0.3405, 0, 0.3558], ["P", "4i", 0.4413, 0, 0.2079]], "relaxed_in": "r²SCAN", "starting_structure": "a calculated one from the Open Quantum Materials Database"}, "ground_state": {"method": "r²SCAN", "program": "dft", "energy_above_hull_meV_per_atom": 36, "magnetic_order": "none"}, "notes_on_the_results": {"notes": ["The plasma frequency is 3.75 eV at 4° from the normal to the bc plane, 3.46 along b and 3.20 at 4° from c, with a root mean square of 3.48. On their own k-mesh, these sums have 0.39 states per eV and atom at the Fermi level.", "The resistivity times λ is 16.4 × 10⁻¹⁶ Ω m² normal to the bc plane, 18.6 along b and 22.2 along c, with a harmonic mean of 18.8."]}, "run_times": {"this_property": ["r²SCAN single point with band energies, 9 runs (11 atoms, 288 k-points): from 14 s (bands at 128 k-points) to 34 s (bands at 913 k-points) on 16 vCPUs (AMD EPYC), summing to 3.9 min.", "BoltzTraP2, band interpolation and Boltzmann transport, 4 runs (11 atoms, 7 bands): from 4 s (128 irreducible k-points) to 25 s (2,461 irreducible k-points) on 4 vCPUs (AMD EPYC), summing to 41 s.", "Together these used 65 vCPU-minutes."]}}